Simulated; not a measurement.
{"formula": "LiPuO2", "space_group": "P2_1/c", "property": "magnetic ground state among collinear orders", "method": {"name": "r²SCAN+U (U = 1 eV on Pu)", "program": "dft", "known_error": "Our tests don't give its error for the magnetic order of a compound of Np or Pu, and it can choose the wrong order, or give one to a crystal that really has none."}, "notes": ["The moments are spins alone, and a site's is that within a sphere whose radius is about 0.4 of its atom's shortest bond.", "The values with spin–orbit coupling rest on a further run, with no atom moved and the spins started along c. All the others leave it out. A small change in an actinide's spin doesn't show that the coupling matters little.", "The moments on plutonium are the spins alone, without the orbital moment, which opposes the spin and is usually as large or larger. The real moments on plutonium, and their order, may be quite different, or they may vanish. With five 5f electrons plutonium's real moment is about 1 μB at most, and with six it is zero, so a larger spin here doesn't mean a larger real moment.", "With spin–orbit coupling a gap in r²SCAN+U is usually too narrow, so it needn't be nearer the real one than the gap without."], "caution": "Some of these results are doubtful; see the notes after them.", "structure": {"cell": {"a": 6.508, "b": 6.092, "c": 6.761, "beta": 120.56}, "sites": [["Li", "4e", 0.183, 0.1692, 0.397], ["Pu", "4e", 0.2768, 0.6385, 0.5417], ["O", "4e", 0.0517, 0.5974, 0.7313], ["O", "4e", 0.4673, 0.1965, 0.112]], "relaxed_in": "r²SCAN+U (U = 1 eV on Pu)", "starting_structure": "a calculated one from the Alexandria database"}, "values": {"magnetic_order": "antiferromagnetic", "kind_of_order_is_decided_in_this_method": true, "net_moment_μB_per_formula_unit": 0.0, "site_moments_μB": {"Pu": [4.33, -4.33]}, "with_spin_orbit": {"sizes_of_spin_moments_μB": {"Pu": 4.15}}, "without_it_on_the_same_k_points": {"sizes_of_spin_moments_μB": {"Pu": 4.33}}, "list_of_orders": [{"order": "the ground state's order (spins opposed in all of the Pu–Pu pairs at 3.64 Å, none at 3.75 Å and all at 4.83 Å)", "energy_meV_per_magnetic_atom": -1.1}, {"order": "spins opposed in 1/3 of the Pu–Pu pairs at 3.64 Å, all at 3.75 Å and all at 4.83 Å", "energy_meV_per_magnetic_atom": -0.8}, {"order": "spins opposed in 2/3 of the Pu–Pu pairs at 3.64 Å, none at 3.75 Å and half at 4.83 Å", "energy_meV_per_magnetic_atom": -0.6}, {"order": "spins opposed in 1/3 of the Pu–Pu pairs at 3.64 Å, none at 3.75 Å and none at 4.83 Å", "energy_meV_per_magnetic_atom": -0.5}, {"order": "parallel spins", "energy_meV_per_magnetic_atom": 0}]}, "ground_state": {"method": "r²SCAN+U", "program": "dft", "energy_above_hull_meV_per_atom": 33}, "notes_on_the_results": {"notes": ["By their coarse meshes of k-points, the list's energies can be several meV off.", "Spins are opposed in all of the Pu–Pu pairs at 3.64 Å and in none at 3.75 Å. The spins form (1 0 −2) layers 1.3 to 2.1 Å apart, two up and two down. The pairs that O bridges at over 140° are Pu–O–Pu at 4.83 Å (160°), all opposed.", "This is the lowest state found from 13 collinear starts. The list's distances and energies, per Pu, are from rougher runs with fewer k-points, on the structure relaxed from parallel spins. With the full k-points, and relaxed only where that promised a gain, this state lies 1.0 meV per Pu below parallel spins. Relaxing this order promised next to no gain, so its structure is the one to which the parallel start relaxed. The list leaves out further states, from 0.0 up.", "The electrons with a U may settle in several states, and this is the lowest that a search found in this cell."]}}